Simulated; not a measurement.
{"formula": "Ca2CoAlO5", "space_group": "P1", "property": "band gap", "method": {"name": "HSE06, without phonons or spin–orbit coupling", "program": "dft", "known_error": "In our tests on 44 magnetic insulators of 3d metals, HSE06 missed the measured gap, mostly an edge of absorption, by 0.7 eV on average, and was usually too wide."}, "notes": ["The least direct gap is taken within one spin.", "Coordinates of k are in the reciprocal axes of the conventional cell.", "The remaining notes are on the crystal's structure and ground state.", "r²SCAN+U can choose the wrong magnetic order, or give one to a crystal that really has none.", "With a U, an order of the d orbitals can distort a crystal far more than it really does."], "caution": "The crystal's structure or ground state is in some doubt; see the notes after the results.", "values": {"band_gap_eV": 1.96, "gap_type": "indirect", "valence_top_at": "zone-boundary point k = (0, 0.5, −0.5)", "conduction_bottom_at": "zone-boundary point k = (0.5, −0.5, 0)", "least_direct_gap_eV": 2.08, "least_direct_gap_at": "zone-boundary point k = (0.5, −0.5, 0)", "sizes_of_the_largest_moments_within_atomic_spheres_μB": {"Co": 2.98, "O": 0.15}}, "structure": {"cell": {"a": 5.227, "b": 5.532, "c": 8.222, "alpha": 109.07, "beta": 108.2, "gamma": 90.99}, "sites": [["Ca", "1a", 0, 0, 0], ["Ca", "1a", 0.2176, 0.2818, 0.4393], ["Ca", "1a", 0.4938, 0.5603, 0.9978], ["Ca", "1a", 0.715, 0.7196, 0.4395], ["Co", "1a", 0.1158, 0.64, 0.2183], ["Co", "1a", 0.617, 0.14, 0.2186], ["Al", "1a", 0.3223, 0.9662, 0.7223], ["Al", "1a", 0.8215, 0.3147, 0.7162], ["O", "1a", 0.2964, 0.7168, 0.522], ["O", "1a", 0.3478, 0.3874, 0.1916], ["O", "1a", 0.3771, 0.9149, 0.2451], ["O", "1a", 0.4859, 0.2503, 0.7197], ["O", "1a", 0.4933, 0.9359, 0.9333], ["O", "1a", 0.7815, 0.3459, 0.505], ["O", "1a", 0.8523, 0.3721, 0.193], ["O", "1a", 0.8803, 0.8868, 0.2461], ["O", "1a", 0.985, 0.0331, 0.7191], ["O", "1a", 0.9963, 0.5659, 0.9172]], "relaxed_in": "r²SCAN+U (U = 2.3 eV on Co)", "starting_structure": "a calculated one from the Materials Project"}, "ground_state": {"method": "r²SCAN+U", "program": "dft", "energy_above_hull_meV_per_atom": 36, "band_gap_eV": 0.75, "magnetic_order": "ferromagnetic", "kind_of_order_is_decided_in_this_method": false}, "notes_on_the_results": {"notes": ["Both edges belong to the majority spin.", "The remaining notes are on the crystal's structure and ground state.", "The crystal's relaxation began in space group C2 with 18 atoms in the primitive cell, and didn't keep that symmetry.", "The magnetic order is undecided, since an order that lay near or below parallel spins in rougher runs has no final run on this structure."]}, "run_times": {"this_property": ["HSE06 single point with band energies (18 atoms, 48 k-points, bands at 7 k-points, spin-polarised): 2.0 min on 16 vCPUs (Intel Xeon)."]}}